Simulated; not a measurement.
{"formula": "Nb6Cr7", "space_group": "R-3m", "property": "relaxed structure and formation energy", "method": {"name": "r²SCAN", "program": "dft", "known_error": "On magnetic metals in our tests, it missed measured formation enthalpies by 0.08 eV per atom and volumes by 2% on average. Its competing phases and elements may have used any of our builds. Put on one zero, their energies agreed within 0.13 meV per atom in nine of ten, but about one magnetic run in fifty ended in another state."}, "notes": ["A learned potential took the relaxation's first steps, and DFT finished it. No distortion of lower symmetry was looked for, except any that an order of spins or orbitals brings, so the crystal may be unstable against one.", "The hull is built from a list of measured and predicted phases of these elements, in the same method. Most of those were relaxed by a learned potential and then loosely by DFT, which in a few left the potential's cell as it was.", "In our tests the cohesive energies of 22 transition metals missed by 0.4 eV per atom on average, and a compound carries its elements' errors in proportion.", "The states at the Fermi level are averaged over about 0.1 eV.", "A label such as Nb1 counts that element's sites, in the structure's order.", "The formation energy is relative to bcc Nb and antiferromagnetic bcc Cr.", "Our list of phases has no other structure of this formula, so none was compared.", "The relaxed crystal is itself among the listed phases, one from the Materials Project.", "r²SCAN puts the magnetic metals Cr, Fe and Co too low in energy beside many of their compounds, so one that has been made can seem unstable, most of all where that element is among its competing phases. In our tests, the formation energies of CoSb, Co₂P, Zr₂Co, HfCo₂, FeGe, FeSi and Cr₃Si lay about 0.1 to 0.2 eV per atom above measured ones, but those of Pt's alloys with Cr or Fe (CrPt₃, FePt, FePt₃ and Fe₃Pt) lay about as far below.", "r²SCAN can give a metal moments that are too large, or that the real one lacks, and can choose the wrong order."], "caution": "Some of these results are doubtful; see the notes after them.", "structure": {"cell": {"a": 4.922, "c": 27.494}, "sites": [["Nb", "6c", 0, 0, 0.1675], ["Nb", "6c", 0, 0, 0.3507], ["Nb", "6c", 0, 0, 0.4528], ["Cr", "3a", 0, 0, 0], ["Cr", "18h", 0.1652, 0.8348, 0.7402]], "relaxed_in": "r²SCAN", "before_relaxation": {"source": "a calculated one from the Materials Project", "space_group": "R-3m", "cell": {"a": 4.917, "c": 27.737}, "sites": [["Nb", "6c", 0, 0, 0.1674], ["Nb", "6c", 0, 0, 0.3506], ["Nb", "6c", 0, 0, 0.4526], ["Cr", "3a", 0, 0, 0], ["Cr", "18h", 0.1651, 0.8349, 0.74]]}}, "values": {"formation_energy_eV_per_atom": 0.16, "energy_above_hull_meV_per_atom": 160, "cohesive_energy_eV_per_atom": 4.69, "band_gap_eV": 0.0, "states_at_fermi_level_per_eV_per_atom": 0.93, "unenhanced_sommerfeld_coefficient_mJ_per_K2_per_mol_of_atoms": 2.19, "density_g_per_cm3": 7.96, "volume_Å3_per_atom": 14.79, "magnetic_order": "ferrimagnetic", "kind_of_order_is_decided_in_this_method": false, "net_moment_μB_per_formula_unit": 0.27, "dimensions_of_bonding": 3, "is_polar": false, "nearest_neighbours_Å": {"Cr–Cr": 2.44, "Nb–Nb": 2.59}, "neighbours": {"Nb1": "9 Nb (3 at 2.84, 3 at 3.11 and 3 at 3.13 Å) and 6 Cr (3 at 2.90 and 3 at 2.95 Å)", "Nb2": "4 Nb (1 at 2.81 and 3 at 3.00 Å) and 12 Cr (3 at 2.87, 3 at 2.88 and 6 at 2.91 Å)", "Nb3": "8 Nb at 2.59 to 3.13 Å and 6 Cr at 2.77 Å", "Cr1": "6 Cr at 2.48 Å and 6 Nb at 2.88 Å [icosahedron]", "Cr2": "5 Cr (2 at 2.44 and 3 at 2.48 Å) and 7 Nb at 2.77 to 2.95 Å [icosahedron]"}, "lowest_mixture_of_other_formulas": [{"formula": "Cr", "share_of_atoms": 0.538}, {"formula": "Nb", "share_of_atoms": 0.462}], "energy_above_that_mixture_meV_per_atom": 160}, "notes_on_the_results": {"notes": ["The magnetic order is undecided, since the lowest states are too close to rank with confidence.", "In its magnetic order, a distortion strains the crystal by up to 0.5% and shifts atoms by up to 0.02 Å, which is averaged out in the structure that is given."]}, "run_times": {"relaxation_and_ground_state": ["The learned potential PET-OMat, first guess at the structure, which DFT may not use (13 atoms): 11 s on 4 vCPUs (AMD EPYC).", "r²SCAN single point, 21 runs: from 11 s (13 atoms, 196 k-points, light settings) to 4.9 min (13 atoms, 500 k-points, spin-polarised) on 4 vCPUs, summing to 28 min.", "r²SCAN single point, 6 runs (spin-polarised): from 11 s (13 atoms, 196 k-points, light settings) to 3.8 min (26 atoms, 128 k-points, light settings) on 16 vCPUs, summing to 7.0 min.", "r²SCAN single point, 2 runs (spin-polarised): 5 s (13 atoms, 500 k-points) and 7 s (26 atoms, 128 k-points, light settings) on one H100 GPU.", "r²SCAN relaxation (13 atoms, 242 k-points, spin-polarised, 6 steps): 4 s on one H100 GPU.", "r²SCAN relaxation, 6 runs: from 39 s (13 atoms, 512 k-points, 5 steps) to 6.1 min (13 atoms, 242 k-points, spin-polarised, 8 steps) on 4 vCPUs, summing to 18 min.", "r²SCAN relaxation, 2 runs (spin-polarised): 63 s (13 atoms, 242 k-points, 7 steps) and 3.7 min (26 atoms, 256 k-points, 6 steps) on 16 vCPUs (AMD EPYC).", "r²SCAN single point, 6 runs (13 atoms, spin-polarised): from 3.0 min (196 k-points, light settings) to 19 min (512 k-points) on 4 vCPUs, summing to 50 min.", "r²SCAN single point, 5 runs (spin-polarised, light settings): from 67 s to 3.0 min (both of those: 13 atoms, 196 k-points) on 16 vCPUs (AMD EPYC), summing to 10 min.", "r²SCAN single point (13 atoms, 200 k-points, spin-polarised, light settings): 25 s on one H100 GPU.", "r²SCAN single point, with its SCF unconverged (26 atoms, 98 k-points, spin-polarised, light settings): 10 min on 4 vCPUs (Intel Xeon 6975P-C).", "r²SCAN single point with band energies (13 atoms, 512 k-points, bands at 336 k-points, spin-polarised): 74 s on 16 vCPUs (AMD EPYC).", "Together these used 13 vCPU-hours and 41 s of an H100."]}}